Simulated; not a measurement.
{"conductor": "CuAl2 (θ phase)", "grain_boundary": "asymmetric 31° boundary (-5 -3 4)/(-3 2 1)", "series": ["Asymmetric high-angle grain boundaries in CuAl2 (θ phase)"], "method_of_the_energies": "Plane-wave PAW DFT in our DFT code, at 0 K, without vibrations or spin–orbit coupling. The periodic cell has 234 atoms, and two boundaries about 15 Å apart, which an inversion makes alike. r²SCAN relaxed its atoms (to 0.015 eV/Å, on a coarser mesh, and without the program's test for saddles) and its third vector. The energies are single points on a mesh of 92 k-points in the whole zone, in 2 layers along the normal, with a Gaussian smearing of 0.15 eV extrapolated to none, and with the search for lower electronic states on. Those in PBEsol and RPBE are on r²SCAN's structures, scaled evenly to each method's own bulk volume. The plane waves fade out smoothly around 450 eV in r²SCAN, 450 eV in PBEsol and 450 eV in RPBE. The boundary's energy is the excess over the perfect crystal, strained as each grain is, on the same k-points in the plane, so that much of their error cancels.", "method_of_the_resistance": "Landauer transmission at zero bias between two semi-infinite perfect crystals, from plane-wave PAW DFT in our DFT code, in r²SCAN, PBEsol and LAK (the meta-GGA of Lebeda, Aschebrock and Kümmel), all on one structure. The junction's potential comes from a slab of 345 atoms, with about 15 Å or more of each crystal, k-points that span 38 Å or more, a Gaussian smearing of 0.1 eV and no search for lower electronic states. Each crystal's potential comes from a bulk run of its own. The plane waves fade out smoothly around 450 eV in r²SCAN, 360 eV in PBEsol and 570 eV in LAK. The conductance per area, G, is averaged over the electrons' energies at 300 K, with the atoms at rest, and is summed over 42 inequivalent k-points in r²SCAN, on a fixed mesh of 10×8. With G₁ and G₂ the perfect crystals' ballistic conductances, the specific resistance is 1/G − (1/G₁ + 1/G₂)/2, a formula that takes the arriving electrons' directions to be randomised. 1 fΩ m² is 10⁻¹⁵ Ω m². The junction is one boundary of the periodic cell, cut midway to the next on each side, and not relaxed again. The program's second, refined self-consistent run was left out.", "structure_found_by": "Learned potentials only proposed the structures. 4 independent searches, and one more from their best, made 16,445 trials on the learned NEP89 and PET-MAD-XS, many with annealing, that varied the grains' slide and the boundary's number of atoms, and exchanged unlike atoms, at the crystal's own composition. The learned PET-MAD ranked the best, and another learned potential annealed the lowest again. r²SCAN relaxed 21 candidates, and this is the lowest that ended soundly, as the relaxation's mesh ranked them. No larger repeat was tried, and the search kept the boundary to a layer about 10 Å thick.", "tests": "These tests began from our usual meshes, which have a single layer of k-points along the normal. We tested one randomly drawn high-angle boundary in each of nine conductors, in r²SCAN. Grains about 1.7 times as thick changed the energy by at most 3%. Outside MoSi2, they changed the resistance by 4% in Cu and by under 2% in the rest. In six, 18 Å of each crystal in place of 11, and a finer sum over k-points, each changed the resistance by under 1%. MoSi2's changed by 7% with a longer slab and by 2% with a finer sum. Searches twice as long, from other seeds, changed the energy by at most 1.9% for eight boundaries in elemental metals and eight in compounds, but two of their resistances by 5 and 9%. For one boundary each in CoAl, RhAl, IrAl, NiSi and NiSi2, 22 Å of each crystal in place of 15 changed the resistance by at most 0.4%, though a crystal's potential had strayed by up to 0.5 eV. On 15 ordered grain boundaries in 11 conductors, 25 Å of each crystal in the slab changed the resistance by at most 0.5%. As a second code, SIESTA with TBtrans repeated 21 of our smaller general boundaries and faults in PBEsol, on the same structures and by the same formula. Of those, 9 had guests, and all were drawn at random. Our DFT code's whole resistance differed from SIESTA's by a median 0.9%, and by at most 19%.", "lab_check": "We found no usable measurement of the resistance of a boundary or fault in such a compound. On elemental metals' clean boundaries this method missed its lab check, as in earlier studies, since real polycrystals resisted up to several times as much. These energies haven't been compared with measurements.", "geometry": {"chosen": "At random, from the boundaries with unlike planes on the two sides that fit a small periodic cell, are turned by over 15° and lie over 10° from a symmetric one. It stands for a general boundary, but isn't a draw from a real film's.", "lower grain": {"plane": "(-5 -3 4)", "along_x": "[1 -3 -1]"}, "upper grain": {"plane": "(-3 2 1)", "along_x": "[-1 -1 -1]"}, "disorientation_deg": 31, "that_smallest_equivalent_rotation's_axis_from_the_boundary's_normal_deg": 90, "largest_strain_of_either_grain_in_the_plane_percent": 0.4, "r²SCAN_lattice_constants_A": [6.001, 6.001, 4.8]}, "energy_J_m2": {"r²SCAN": 0.5, "PBEsol": 0.51, "RPBE": 0.43}, "resistance": {"r²SCAN": {"specific_resistance_fOhm_m2": 0.999, "conductance_per_fOhm_m2": 0.4866, "perfect_crystal's_ballistic_conductance_per_fOhm_m2": {"lower grain": 0.962, "upper grain": 0.933}, "percent_of_channels_reflected": {"lower grain": 49.4, "upper grain": 47.8}, "percent_that_must_reflect_for_want_of_a_channel_at_the_same_wavevector_of_this_cell": {"lower grain": 7.0, "upper grain": 4.0}, "change_in_the_resistance_on_every_other_k_point_percent": 0.6}, "PBEsol": {"specific_resistance_fOhm_m2": 0.932, "conductance_per_fOhm_m2": 0.5121, "perfect_crystal's_ballistic_conductance_per_fOhm_m2": {"lower grain": 0.995, "upper grain": 0.964}, "percent_of_channels_reflected": {"lower grain": 48.5, "upper grain": 46.9}, "percent_that_must_reflect_for_want_of_a_channel_at_the_same_wavevector_of_this_cell": {"lower grain": 6.0, "upper grain": 3.0}, "change_in_the_resistance_on_every_other_k_point_percent": 1.8}, "LAK": {"specific_resistance_fOhm_m2": 1.03, "conductance_per_fOhm_m2": 0.4739, "perfect_crystal's_ballistic_conductance_per_fOhm_m2": {"lower grain": 0.944, "upper grain": 0.915}, "percent_of_channels_reflected": {"lower grain": 49.8, "upper grain": 48.2}, "percent_that_must_reflect_for_want_of_a_channel_at_the_same_wavevector_of_this_cell": {"lower grain": 7.0, "upper grain": 4.0}, "change_in_the_resistance_on_every_other_k_point_percent": 0.4}}, "its_range_across_methods_as_percent_of_their_mean": 10.4, "resistivity_that_one_such_boundary_across_a_line_every_10_nm_would_add_uOhm_cm": {"r²SCAN": 9.99, "PBEsol": 9.32, "LAK": 10.3}, "resistance_over_that_of_a_wall_that_scatters_every_electron_at_random": {"r²SCAN": 0.95, "PBEsol": 0.91, "LAK": 0.96}, "copper_by_the_same_methods": {"of": "the mean of six asymmetric high-angle grain boundaries", "specific_resistance_fOhm_m2": {"r²SCAN": 0.185, "PBEsol": 0.184, "LAK": 0.19}, "this_one's_over_that": {"r²SCAN": 5.4, "PBEsol": 5.1, "LAK": 5.4}}, "another_form_of_this_boundary": {"about": "In r²SCAN, the highest form on which one of the searches ended, as the relaxation's mesh ranked them.", "energy_J_m2": 0.55, "specific_resistance_fOhm_m2": 1.09}, "the_boundary": {"about": "In r²SCAN, against the perfect crystal with as many atoms. An atom is disturbed if its dozen or so nearest neighbours lie, as a root mean square, over 0.24 Å from their places on either side, where one of the wrong element counts as missing.", "repeat's_area_A2": 110.3, "excess_volume_A3_per_A2": 0.05, "disturbed_atoms_per_nm2": 42.6, "thickness_of_their_layer_A": 7.5, "change_in_pairs_within_2.96_A_per_nm2": {"Al–Al": 19.9, "Al–Cu": -2.7, "Cu–Cu": -0.9}, "shortest_distances_A": {"Al–Al": {"here": 2.62, "in_the_bulk": 2.7}, "Al–Cu": {"here": 2.34, "in_the_bulk": 2.56}, "Cu–Cu": {"here": 2.35, "in_the_bulk": 2.4}}, "roomiest_hole's_distance_to_its_atoms_A": {"here": 2.13, "in_the_bulk": 1.85}}, "structure": {"repeat_in_the_plane_A": [[9.7691, 0.0, 0.0], [3.799, 11.289, 0.0]], "lower_crystal": {"fills_the_heights_below_A": 0.0, "vectors_A": [[-9.7691, 0.0, 0.0], [-3.799, -11.289, 0.0], [3.1029, 3.6834, 0.7826]], "atoms_A": [["Cu", 4.945, 4.665, 0.39], ["Cu", 4.364, 6.385, 1.958], ["Al", 1.897, 4.62, -2.565], ["Al", 6.161, 6.907, 0.218], ["Al", 4.988, 5.257, -2.099], ["Al", 3.07, 6.271, -0.249]]}, "atoms_between_A": [["Al", 6.169, 6.909, 0.206], ["Al", 10.505, 5.023, 0.253], ["Cu", 4.942, 4.651, 0.371], ["Cu", 11.715, 10.306, 0.386], ["Al", 6.171, 9.972, 0.539], ["Al", 10.503, 8.083, 0.566], ["Al", 9.254, 10.607, 1.015], ["Al", 3.819, 8.707, 1.023], ["Cu", 1.253, 2.71, 1.166], ["Cu", 8.043, 8.387, 1.184], ["Al", 5.475, 2.318, 1.291], ["Al", 9.808, 0.47, 1.332], ["Al", 8.574, 2.964, 1.779], ["Al", 3.114, 1.1, 1.832], ["Cu", 4.368, 6.389, 1.931], ["Cu", 7.352, 0.724, 1.966], ["Al", 8.584, 6.059, 2.084], ["Al", 3.127, 4.157, 2.102], ["Al", 6.262, 4.752, 2.538], ["Al", 11.662, 6.68, 2.545], ["Cu", 10.458, 4.433, 2.747], ["Cu", 7.45, 10.105, 2.777], ["Al", 6.209, 7.897, 2.855], ["Al", 11.664, 9.728, 2.903], ["Al", 4.98, 10.399, 3.372], ["Al", 9.309, 8.493, 3.401], ["Cu", 3.767, 8.142, 3.5], ["Cu", 6.759, 2.44, 3.506], ["Al", 1.185, 2.131, 3.67], ["Al", 5.559, 0.199, 3.751], ["Al", 4.273, 2.687, 3.994], ["Al", 8.657, 0.861, 4.186], ["Cu", 9.834, 6.174, 4.267], ["Al", 4.24, 5.739, 4.322], ["Cu", 3.023, 0.528, 4.354], ["Al", 8.677, 3.825, 4.444], ["Al", 7.39, 6.452, 4.753], ["Cu", 6.25, 4.19, 5.029], ["Al", 1.807, 4.55, 5.09], ["Cu", 12.988, 9.924, 5.11], ["Al", 11.67, 7.728, 5.151], ["Al", 7.446, 9.514, 5.27], ["Al", 5.112, 8.261, 5.635], ["Al", 10.523, 10.163, 5.877], ["Cu", 9.262, 7.893, 5.916], ["Cu", 2.329, 2.244, 5.963], ["Al", 6.693, 1.842, 5.974], ["Al", 5.106, 11.253, 6.294], ["Al", 4.216, 3.782, 6.374], ["Cu", 5.588, 5.979, 6.408], ["Al", 4.287, 0.601, 6.488], ["Al", 9.334, 5.489, 6.637], ["Al", 9.721, 2.551, 6.684], ["Cu", 8.587, 0.332, 6.9], ["Al", 3.198, 6.256, 6.938], ["Al", 3.275, 9.19, 7.43], ["Al", 7.354, 7.542, 7.435], ["Cu", 8.673, 9.717, 7.555], ["Al", 10.777, 7.64, 7.85], ["Al", 6.596, 4.36, 7.901], ["Cu", 5.275, 2.229, 8.014], ["Al", 1.603, 4.383, 8.042], ["Cu", 5.011, 7.483, 8.171], ["Al", 2.699, 1.934, 8.458], ["Al", 6.261, 9.97, 8.496], ["Cu", 8.952, 4.135, 8.616], ["Al", 7.71, 1.952, 8.618], ["Cu", 4.043, 4.327, 8.702], ["Al", 10.983, 10.327, 8.704], ["Al", 0.238, 0.201, 9.131], ["Al", 4.768, 0.199, 9.357], ["Cu", 2.74, 6.246, 9.438], ["Cu", 7.652, 6.094, 9.459], ["Al", 8.792, 8.385, 9.71], ["Al", 3.868, 8.437, 9.973], ["Al", 10.07, 5.855, 10.167], ["Cu", 6.386, 8.079, 10.213], ["Cu", 11.216, 8.169, 10.264], ["Al", 5.209, 5.856, 10.289], ["Al", 10.103, 2.781, 10.311], ["Al", 5.217, 2.859, 10.415], ["Al", 2.658, 4.115, 10.851], ["Al", 7.607, 4.04, 10.855], ["Cu", 5.235, 10.116, 10.996], ["Al", 2.607, 1.051, 11.022], ["Cu", 10.053, 10.131, 11.032], ["Al", 7.497, 1.044, 11.115], ["Cu", 9.951, 0.727, 11.736], ["Al", 7.598, 9.782, 11.753], ["Cu", 5.037, 0.729, 11.819], ["Al", 12.444, 9.876, 11.838], ["Al", 7.63, 6.687, 11.945], ["Al", 2.733, 6.73, 11.965], ["Al", 9.97, 7.982, 12.47], ["Al", 5.142, 7.969, 12.472], ["Cu", 3.86, 2.668, 12.566], ["Cu", 8.793, 2.66, 12.6], ["Al", 10.025, 4.876, 12.673], ["Al", 5.136, 4.855, 12.743], ["Al", 1.436, 2.364, 13.286], ["Al", 6.323, 2.373, 13.306], ["Cu", 2.683, 4.602, 13.375], ["Cu", 7.583, 4.589, 13.376], ["Al", 5.239, 10.615, 13.506], ["Al", 10.114, 10.623, 13.545], ["Al", 8.695, 0.561, 14.011], ["Al", 3.786, 0.558, 14.022], ["Cu", 11.259, 6.545, 14.155], ["Cu", 6.387, 6.532, 14.171], ["Al", 7.633, 8.758, 14.238], ["Al", 12.513, 8.762, 14.252], ["Al", 8.823, 6.257, 14.859], ["Al", 3.94, 6.256, 14.867], ["Cu", 5.193, 8.491, 14.933], ["Cu", 10.066, 8.486, 14.945], ["Al", 3.94, 3.197, 15.08], ["Al", 8.835, 3.191, 15.088]], "upper_crystal": {"fills_the_heights_above_A": 15.335, "vectors_A": [[-4.8846, 0.0, 0.0], [1.0856, -11.289, 0.0], [-2.3837, 3.8727, 1.57]], "atoms_A": [["Cu", 11.252, 6.549, 14.158], ["Cu", 10.063, 8.488, 14.941], ["Al", 8.83, 3.196, 15.085], ["Al", 9.984, 7.969, 12.444], ["Al", 10.003, 4.903, 12.66], ["Al", 8.811, 6.262, 14.87]]}}, "run_times": ["r²SCAN relaxation of the bulk, in our DFT code (6 atoms): 52 s on 16 vCPUs (AMD EPYC).", "r²SCAN relaxation of the two strained crystals, in our DFT code (6 atoms): 260 s on 16 vCPUs (AMD EPYC).", "search for the boundary's low forms, on the learned potentials NEP89, PET-MAD-XS and PET-MAD, 5 runs: 5,464 to 5,725 s each on 32 vCPUs (AMD EPYC, Intel Xeon).", "anneals by molecular dynamics, and relaxations with a learned potential, and not DFT, 3 runs (228 to 246 atoms): 615 to 702 s each on one shared H100.", "r²SCAN relaxation of a form of the boundary, in our DFT code, 21 runs (228 to 252 atoms): 9 to 16 s each on one H200.", "r²SCAN single points of the grains' perfect crystals, in our DFT code (6 atoms): 7 s on one H200.", "r²SCAN single point of the bicrystal, in our DFT code, 2 runs (234 to 246 atoms): 78 to 94 s each on one H100.", "r²SCAN single points of the grains' perfect crystals, in our DFT code (6 atoms): 393 s on 16 vCPUs (Intel Xeon).", "PBEsol relaxation of the bulk, in our DFT code (6 atoms): 36 s on 16 vCPUs (AMD EPYC).", "PBEsol single point of the bicrystal, in our DFT code (234 atoms): 50 s on one H100.", "PBEsol single points of the grains' perfect crystals, in our DFT code (6 atoms): 14 s on one H100.", "RPBE relaxation of the bulk, in our DFT code (6 atoms): 35 s on 16 vCPUs (AMD EPYC).", "RPBE single point of the bicrystal, in our DFT code (234 atoms): 92 s on one H100.", "RPBE single points of the grains' perfect crystals, in our DFT code (6 atoms): 14 s on one H100.", "r²SCAN transmission in our DFT code, 2 runs (345 to 352 atoms): 99 to 110 s each on one H200.", "PBEsol transmission in our DFT code (345 atoms): 84 s on one H200.", "LAK transmission in our DFT code (345 atoms): 150 s on one H200."]}